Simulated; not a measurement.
{"material": "Si₀.₆₈₇₅Ge₀.₂₁₈₇₅Sn₀.₀₉₃₇₅/Ge on Ge(001)", "family": "junctions of silicon, germanium and tin", "design": {"substrate": "Ge", "face": "001", "first": "Si0.6875Ge0.21875Sn0.09375", "second": "Ge"}, "junction": "Si₀.₆₈₇₅Ge₀.₂₁₈₇₅Sn₀.₀₉₃₇₅/Ge on Ge(001)", "substrate": "Ge", "face": "001", "method": "VASP. Each layer is strained to the substrate's lattice and relaxed in r²SCAN+rVV10. Its band edges are HSE06's, plus the shift that spin–orbit coupling gives the valence edge in r²SCAN. A superlattice of the two, relaxed in r²SCAN, lines them up. An alloy's conduction edge is the centre of its lowest unfolded valley. Its valence edge comes from the centre of its cell's three top levels, split again by the standard three-band formula, with its parents' calculated splitting under this strain and the cell's own strength of spin–orbit coupling.", "check_against_measurements": {"summary": "Against 19 measured junctions on (001), the barrier for holes missed by 0.10 eV on average, which passed narrowly. Most were measured by only one laboratory each, 17 have pure silicon as one side, and only three differ in tin, by up to 10%. The four barriers for electrons all join silicon to alloys with at most 35% germanium, so those in germanium-rich or tin alloys are unchecked, as are junctions of germanium with its tin alloys, the (110) face and the gaps.", "properties": {"barrier for holes": {"bar": "met", "least_change_taken_as_resolved": "0.2 eV"}, "barrier for electrons": {"bar": "missed, with only four measured junctions against the six needed, though those were 0.05 eV off on average", "least_change_taken_as_resolved": "0.2 eV"}}}, "limits": "The atoms are at rest and the interfaces abrupt. Each layer is taken as coherent and uniform, whether or not it could be grown so. This method's gaps are mostly too small, by up to about 0.3 eV in cubic III–V compounds, 0.5 in cubic II–VI ones and 0.9 in ZnO, so it can close a narrow gap that is really open. Against the centre of the top levels in cells of 256 atoms, in r²SCAN without spin–orbit coupling, an alloy's valence edge was mostly within 0.04 eV, but up to 0.12 too low in alloys of very unlike anions, whose highest, partly localised level lay up to 0.18 above it. The small cell also mixes the valleys, so the conduction edge can lie 0.3 eV above the cell's lowest level, and is then uncertain by about 0.1.", "definition": "A barrier is the step in energy that a carrier meets in passing from the first layer into the second, as the mean of the superlattice's two interfaces. For electrons it is the second layer's conduction edge less the first's, and for holes the first layer's valence edge less the second's.", "barriers_eV": {"HSE06": {"electrons": 0.367, "holes": -0.284}, "HSE06 with spin–orbit coupling": {"electrons": 0.367, "holes": -0.35}}, "alignment_as_calculated": "of type II, with electrons in the first layer and holes in the second, whose edges lie 0.35 eV apart", "first_layer": {"material": "Si0.6875Ge0.21875Sn0.09375", "cell": "one special quasirandom structure of 32 atoms", "unstrained_a_by_Vegards_law_A": 5.583, "mean_strain_in_plane_percent": 1.2, "strain_along_growth_axis_percent": -1.13, "mean_tensile_stress_in_plane_GPa": 2.0, "mean_bond_lengths_A": {"Ge–Ge": 2.475, "Ge–Sn": 2.586, "Si–Ge": 2.419, "Si–Si": 2.382, "Si–Sn": 2.548}, "band_gap_eV": {"HSE06": 0.728, "HSE06 with spin–orbit coupling": 0.699}, "HSE06_valleys_above_conduction_edge_eV": {"Δ": [0.26, 0.25, 0.0], "X": [0.31, 0.32, 0.13], "L": [0.66, 0.57, 0.65, 0.67], "Γ": [1.67]}, "splitting_of_top_two_valence_bands_from_its_parents_under_this_strain_eV": 0.123, "small_cells_own_highest_level_above_the_valence_edge_eV": -0.027, "structure_before_relaxing": {"cell_A": [[7.99, 0.0, 0.0], [0.0, 7.99, 0.0], [0.0, 0.0, 11.041]], "symbols": ["Si", "Si", "Ge", "Si", "Si", "Si", "Si", "Si", "Si", "Si", "Si", "Si", "Sn", "Si", "Si", "Si", "Si", "Ge", "Si", "Ge", "Si", "Ge", "Si", "Si", "Si", "Ge", "Sn", "Si", "Ge", "Ge", "Si", "Sn"], "positions_A": [[0.0, 0.0, 0.69], [1.998, 0.0, 2.07], [1.998, 1.998, 3.45], [0.0, 1.998, 4.831], [0.0, 0.0, 6.211], [1.998, 0.0, 7.591], [1.998, 1.998, 8.971], [0.0, 1.998, 10.351], [0.0, 3.995, 0.69], [1.998, 3.995, 2.07], [1.998, 5.993, 3.45], [0.0, 5.993, 4.831], [0.0, 3.995, 6.211], [1.998, 3.995, 7.591], [1.998, 5.993, 8.971], [0.0, 5.993, 10.351], [3.995, 0.0, 0.69], [5.993, 0.0, 2.07], [5.993, 1.998, 3.45], [3.995, 1.998, 4.831], [3.995, 0.0, 6.211], [5.993, 0.0, 7.591], [5.993, 1.998, 8.971], [3.995, 1.998, 10.351], [3.995, 3.995, 0.69], [5.993, 3.995, 2.07], [5.993, 5.993, 3.45], [3.995, 5.993, 4.831], [3.995, 3.995, 6.211], [5.993, 3.995, 7.591], [5.993, 5.993, 8.971], [3.995, 5.993, 10.351]]}, "structure_after_relaxing": {"cell_A": [[7.99, 0.0, 0.0], [0.0, 7.99, 0.0], [0.0, 0.0, 11.039]], "symbols": ["Si", "Si", "Ge", "Si", "Si", "Si", "Si", "Si", "Si", "Si", "Si", "Si", "Sn", "Si", "Si", "Si", "Si", "Ge", "Si", "Ge", "Si", "Ge", "Si", "Si", "Si", "Ge", "Sn", "Si", "Ge", "Ge", "Si", "Sn"], "positions_A": [[0.046, 0.014, 0.63], [1.996, -0.003, 2.036], [1.962, 1.973, 3.411], [-0.016, 1.876, 4.75], [0.049, 0.035, 6.197], [1.977, 0.037, 7.596], [2.008, 1.981, 8.996], [0.033, 1.995, 10.33], [0.045, 3.979, 0.639], [1.98, 3.998, 2.07], [2.017, 6.019, 3.407], [0.137, 6.119, 4.821], [0.037, 3.964, 6.186], [2.053, 3.967, 7.714], [1.896, 6.015, 8.905], [0.014, 5.995, 10.342], [3.953, 0.134, 0.734], [6.003, 0.122, 1.958], [6.02, 1.963, 3.454], [4.001, 1.967, 4.834], [3.947, -0.013, 6.251], [6.015, 0.009, 7.574], [5.981, 1.979, 9.041], [3.961, 1.981, 10.353], [3.957, 3.861, 0.743], [6.019, 3.864, 2.004], [5.974, 6.014, 3.46], [3.861, 6.021, 4.909], [3.943, 4.008, 6.259], [5.93, 3.987, 7.691], [6.098, 6.014, 8.957], [3.986, 6.008, 10.378]]}}, "second_layer": {"material": "Ge", "cell": "four atoms", "unstrained_a_by_Vegards_law_A": 5.65, "mean_strain_in_plane_percent": 0.0, "strain_along_growth_axis_percent": 0.0, "mean_tensile_stress_in_plane_GPa": -0.0, "mean_bond_lengths_A": {"Ge–Ge": 2.447}, "band_gap_eV": {"HSE06": 0.812, "HSE06 with spin–orbit coupling": 0.716}, "HSE06_valleys_above_conduction_edge_eV": {"L": [-0.0, -0.0, 0.0, 0.0], "Γ": [0.09], "Δ": [0.24, 0.24, 0.24], "X": [0.44, 0.44, 0.44]}, "r2SCAN_splitting_of_top_two_valence_bands_eV": 0.0, "structure_before_relaxing": {"cell_A": [[3.995, 0.0, 0.0], [0.0, 3.995, 0.0], [0.0, 0.0, 5.65]], "symbols": ["Ge", "Ge", "Ge", "Ge"], "positions_A": [[0.0, 0.0, 0.706], [1.998, 0.0, 2.119], [1.998, 1.998, 3.531], [0.0, 1.998, 4.944]]}, "structure_after_relaxing": {"cell_A": [[3.995, 0.0, 0.0], [0.0, 3.995, 0.0], [0.0, 0.0, 5.65]], "symbols": ["Ge", "Ge", "Ge", "Ge"], "positions_A": [[0.0, 0.0, 0.706], [1.998, 0.0, 2.119], [1.998, 1.998, 3.531], [0.0, 1.998, 4.944]]}}, "superlattice_before_relaxing": {"cell_A": [[7.99, 0.0, 0.0], [0.0, 7.99, 0.0], [0.0, 0.0, 33.509]], "symbols": ["Si", "Si", "Ge", "Si", "Si", "Si", "Si", "Si", "Si", "Si", "Si", "Si", "Sn", "Si", "Si", "Si", "Si", "Ge", "Si", "Ge", "Si", "Ge", "Si", "Si", "Si", "Ge", "Sn", "Si", "Ge", "Ge", "Si", "Sn", "Si", "Si", "Ge", "Si", "Si", "Si", "Si", "Si", "Si", "Ge", "Si", "Ge", "Si", "Ge", "Sn", "Si", "Ge", "Ge", "Ge", "Ge", "Ge", "Ge", "Ge", "Ge", "Ge", "Ge", "Ge", "Ge", "Ge", "Ge", "Ge", "Ge", "Ge", "Ge", "Ge", "Ge", "Ge", "Ge", "Ge", "Ge", "Ge", "Ge", "Ge", "Ge", "Ge", "Ge", "Ge", "Ge", "Ge", "Ge", "Ge", "Ge", "Ge", "Ge", "Ge", "Ge", "Ge", "Ge", "Ge", "Ge", "Ge", "Ge", "Ge", "Ge"], "positions_A": [[0.046, 0.014, 0.63], [1.996, 7.987, 2.036], [1.962, 1.973, 3.411], [7.974, 1.876, 4.75], [0.049, 0.035, 6.197], [1.977, 0.037, 7.596], [2.008, 1.981, 8.996], [0.033, 1.995, 10.33], [0.045, 3.979, 0.639], [1.98, 3.998, 2.07], [2.017, 6.019, 3.407], [0.137, 6.119, 4.821], [0.037, 3.964, 6.186], [2.053, 3.967, 7.714], [1.896, 6.015, 8.905], [0.014, 5.995, 10.342], [3.953, 0.134, 0.734], [6.003, 0.122, 1.958], [6.02, 1.963, 3.454], [4.001, 1.967, 4.834], [3.947, 7.978, 6.251], [6.015, 0.009, 7.574], [5.981, 1.979, 9.041], [3.961, 1.981, 10.353], [3.957, 3.861, 0.743], [6.019, 3.864, 2.004], [5.974, 6.014, 3.46], [3.861, 6.021, 4.909], [3.943, 4.008, 6.259], [5.93, 3.987, 7.691], [6.098, 6.014, 8.957], [3.986, 6.008, 10.378], [0.046, 0.014, 11.67], [1.996, 7.987, 13.075], [1.962, 1.973, 14.45], [7.974, 1.876, 15.789], [0.045, 3.979, 11.678], [1.98, 3.998, 13.11], [2.017, 6.019, 14.447], [0.137, 6.119, 15.861], [3.953, 0.134, 11.773], [6.003, 0.122, 12.997], [6.02, 1.963, 14.494], [4.001, 1.967, 15.873], [3.957, 3.861, 11.782], [6.019, 3.864, 13.044], [5.974, 6.014, 14.5], [3.861, 6.021, 15.948], [7.99, 7.99, 17.265], [1.998, 7.99, 18.678], [1.998, 1.998, 20.09], [7.99, 1.998, 21.503], [7.99, 7.99, 22.915], [1.998, 7.99, 24.328], [1.998, 1.998, 25.74], [7.99, 1.998, 27.153], [7.99, 7.99, 28.565], [1.998, 7.99, 29.978], [1.998, 1.998, 31.39], [7.99, 1.998, 32.803], [7.99, 3.995, 17.265], [1.998, 3.995, 18.678], [1.998, 5.993, 20.09], [7.99, 5.993, 21.503], [7.99, 3.995, 22.915], [1.998, 3.995, 24.328], [1.998, 5.993, 25.74], [7.99, 5.993, 27.153], [7.99, 3.995, 28.565], [1.998, 3.995, 29.978], [1.998, 5.993, 31.39], [7.99, 5.993, 32.803], [3.995, 7.99, 17.265], [5.993, 7.99, 18.678], [5.993, 1.998, 20.09], [3.995, 1.998, 21.503], [3.995, 7.99, 22.915], [5.993, 7.99, 24.328], [5.993, 1.998, 25.74], [3.995, 1.998, 27.153], [3.995, 7.99, 28.565], [5.993, 7.99, 29.978], [5.993, 1.998, 31.39], [3.995, 1.998, 32.803], [3.995, 3.995, 17.265], [5.993, 3.995, 18.678], [5.993, 5.993, 20.09], [3.995, 5.993, 21.503], [3.995, 3.995, 22.915], [5.993, 3.995, 24.328], [5.993, 5.993, 25.74], [3.995, 5.993, 27.153], [3.995, 3.995, 28.565], [5.993, 3.995, 29.978], [5.993, 5.993, 31.39], [3.995, 5.993, 32.803]]}, "superlattice_after_relaxing": {"cell_A": [[7.99, 0.0, 0.0], [0.0, 7.99, 0.0], [0.0, 0.0, 33.509]], "symbols": ["Si", "Si", "Ge", "Si", "Si", "Si", "Si", "Si", "Si", "Si", "Si", "Si", "Sn", "Si", "Si", "Si", "Si", "Ge", "Si", "Ge", "Si", "Ge", "Si", "Si", "Si", "Ge", "Sn", "Si", "Ge", "Ge", "Si", "Sn", "Si", "Si", "Ge", "Si", "Si", "Si", "Si", "Si", "Si", "Ge", "Si", "Ge", "Si", "Ge", "Sn", "Si", "Ge", "Ge", "Ge", "Ge", "Ge", "Ge", "Ge", "Ge", "Ge", "Ge", "Ge", "Ge", "Ge", "Ge", "Ge", "Ge", "Ge", "Ge", "Ge", "Ge", "Ge", "Ge", "Ge", "Ge", "Ge", "Ge", "Ge", "Ge", "Ge", "Ge", "Ge", "Ge", "Ge", "Ge", "Ge", "Ge", "Ge", "Ge", "Ge", "Ge", "Ge", "Ge", "Ge", "Ge", "Ge", "Ge", "Ge", "Ge"], "positions_A": [[0.045, 0.007, 0.688], [2.028, 7.957, 2.021], [2.004, 1.967, 3.381], [7.98, 1.87, 4.698], [0.051, 0.049, 6.183], [1.976, 0.042, 7.588], [2.011, 1.973, 8.996], [0.035, 1.991, 10.32], [0.045, 3.982, 0.712], [2.003, 4.025, 2.081], [2.025, 6.023, 3.432], [0.142, 6.12, 4.834], [0.04, 3.947, 6.175], [2.053, 3.962, 7.717], [1.897, 6.021, 8.897], [0.017, 6.002, 10.33], [3.954, 0.01, 0.639], [5.968, 0.097, 1.943], [5.989, 1.956, 3.429], [4.006, 1.965, 4.846], [3.95, 7.979, 6.258], [6.02, 0.015, 7.568], [5.98, 1.972, 9.045], [3.96, 1.967, 10.362], [3.958, 3.978, 0.707], [5.996, 3.884, 2.014], [5.976, 6.018, 3.485], [3.866, 6.022, 4.929], [3.946, 4.006, 6.27], [5.935, 3.983, 7.696], [6.099, 6.02, 8.953], [3.986, 6.026, 10.384], [0.048, 0.016, 11.664], [1.964, 7.992, 13.106], [1.93, 2.006, 14.461], [7.973, 2.007, 15.871], [0.047, 3.982, 11.647], [1.972, 3.996, 13.078], [1.987, 5.988, 14.439], [0.126, 5.989, 15.892], [3.953, 0.139, 11.822], [6.034, 0.131, 13.027], [6.054, 2.006, 14.493], [4.01, 2.003, 15.805], [3.952, 3.861, 11.76], [6.023, 3.866, 13.0], [5.991, 5.987, 14.483], [3.858, 5.992, 15.883], [8.015, 7.997, 17.232], [1.995, 8.015, 18.684], [1.997, 1.998, 20.114], [7.971, 1.998, 21.492], [7.983, 7.991, 22.91], [1.997, 7.993, 24.323], [1.998, 1.996, 25.748], [7.988, 1.993, 27.164], [7.985, 7.985, 28.585], [1.997, 7.976, 29.991], [1.994, 2.004, 31.365], [8.036, 2.0, 32.834], [8.016, 3.994, 17.242], [1.995, 3.972, 18.689], [1.994, 5.995, 20.073], [7.988, 5.993, 21.493], [7.983, 3.995, 22.911], [1.997, 3.992, 24.325], [1.998, 5.994, 25.744], [7.984, 5.995, 27.157], [7.984, 3.998, 28.57], [1.993, 4.005, 29.974], [1.996, 5.981, 31.418], [7.995, 5.983, 32.857], [3.964, 7.981, 17.233], [5.99, 7.973, 18.628], [5.989, 1.998, 20.038], [4.01, 1.998, 21.494], [3.999, 7.991, 22.908], [5.99, 7.989, 24.329], [5.991, 1.995, 25.746], [3.997, 1.994, 27.168], [4.002, 7.985, 28.588], [5.995, 7.991, 30.021], [6.0, 2.003, 31.444], [3.954, 2.01, 32.812], [3.964, 4.008, 17.239], [5.989, 4.016, 18.633], [5.991, 5.995, 20.073], [3.992, 5.994, 21.49], [3.999, 3.996, 22.91], [5.991, 3.996, 24.332], [5.991, 5.994, 25.742], [4.0, 5.993, 27.162], [4.002, 3.997, 28.58], [5.999, 3.989, 30.005], [5.998, 5.982, 31.428], [3.994, 5.974, 32.842]]}, "run_times": ["r²SCAN+rVV10 relaxation of a strained layer in VASP, 2 runs (4 to 32 atoms): 76 to 1,709 s each on 16 vCPUs (AMD EPYC, Intel Xeon).", "r²SCAN and HSE06 levels of a strained layer in VASP, 2 runs (4 to 32 atoms): 237 to 1,527 s each on 16 vCPUs (AMD EPYC, Intel Xeon).", "r²SCAN levels of a strained layer, without and with spin–orbit coupling, in VASP, 2 runs (4 to 32 atoms): 44 to 536 s each on 16 vCPUs (AMD EPYC).", "r²SCAN relaxation of the superlattice in VASP (96 atoms): 1,121 s on 60 vCPUs (AMD EPYC)."]}